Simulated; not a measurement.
{"formula": "ScIn(BO3)2", "space_group": "R-3", "property": "large polarons", "method": {"name": "r²SCAN, by Fröhlich's model and Feynman's solution of it, from the band masses, the Born charges and the vibrations at Γ", "program": "dft", "known_error": "In our tests on six simple semiconductors and halides, the electrons' coupling lay within 20% of the value that follows from measurements in five (listed by Devreese, arXiv:cond-mat/0004497) and was half of it in CuCl (whose measured phonon we took from memory), and holes, edges of d or f bands and compounds of Pb, Bi or Po weren't tested."}, "notes": ["Spin–orbit coupling is left out. Where an edge is made of the levels of In, other than s levels, it can change that carrier's mass severalfold, and the other values change with the mass.", "Masses are in electron masses, at the polar phonons' energy from each band edge, and α is the Fröhlich coupling. The model leaves out short-range forces, which can trap a carrier whatever its α.", "Here k is in the reciprocal vectors of the cell that is given.", "The remaining notes are on the crystal's structure and ground state.", "The gap in r²SCAN is typically 20 to 30% too narrow, by our tests."], "caution": "Some of these results are doubtful; see the notes after them.", "structure": {"cell": {"a": 4.804, "c": 15.387}, "sites": [["Sc", "3a", 0, 0, 0], ["In", "3b", 0, 0, 0.5], ["B", "6c", 0, 0, 0.2503], ["O", "18f", 0.0084, 0.2907, 0.7493]], "relaxed_in": "r²SCAN", "starting_structure": "a calculated one, made by putting other elements into a structure from the Materials Project or the Crystallography Open Database and relaxing it with the learned potential PET-OMat"}, "values": {"electron_frohlich_coupling": 2.28, "electron_polaron_binding_meV": 172, "electron_polaron_mass_m_e": 1.1, "hole_frohlich_coupling": 3.73, "hole_polaron_binding_meV": 288, "hole_polaron_mass_m_e": 4.8, "mean_longitudinal_polar_phonon_meV": 74}, "ground_state": {"method": "r²SCAN", "program": "dft", "energy_above_hull_meV_per_atom": 0, "magnetic_order": "none"}, "notes_on_the_results": {"notes": ["ε∞ is 3.54 and ε₀ is 10.8, and 1/ε∞ − 1/ε₀, as a mean over directions, is 0.190. The longitudinal polar modes that screen most lie between 32 and 170 meV. One mean stands for them only roughly.", "Electrons, at Γ: the conductivity mass is 0.71, and α uses ⟨√m⟩² = 0.71. Summed over the polar modes, α is 2.28, and with a mean phonon of 73 meV the length √(ħ/2mω) is 8.5 Å. The polaron is bound by 172 meV, and its mass is 1.1.", "Holes, at the zone-boundary point k = (0.5, 0, 0.5): the conductivity mass is 1.6, and α uses ⟨√m⟩² = 1.9. Summed over the polar modes, α is 3.73, and with a mean phonon of 73 meV the length √(ħ/2mω) is 5.2 Å. The polaron is bound by 288 meV, and its mass is 4.8. With the band's anisotropy, the coupling is taken to add to the polaron's mass as α = 4.36 would in a round band. By direction and band, the masses run from about 0.83 to 4.0 or more, so one mass stands for them only roughly. So heavy a carrier, with so short a length, may really be a small polaron, which this model doesn't describe."]}, "run_times": {"this_property": ["r²SCAN DFPT Γ-point phonons, permittivity and Born charges with their ground state (10 atoms, 100 k-points, further k-points of its own for the field's response): 15 s on 16 vCPUs (AMD EPYC).", "r²SCAN single point with band energies, 4 runs (10 atoms, 100 k-points): from 5 s (bands at 19 k-points) to 14 s (bands at 189 k-points) on 4 vCPUs (AMD EPYC), summing to 33 s.", "Together these used 6.2 vCPU-minutes."]}}